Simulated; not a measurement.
{"formula": "AgAlI4", "space_group": "I-4", "property": "orbital make-up of the electronic states", "method": {"name": "r²SCAN+rVV10, with Löwdin's projections of the states", "program": "our DFT code", "known_error": "In our tests on 61 crystals, our DFT code and VASP agreed within 0.05 eV on a centre and 1 point on a share nine times in ten, but another choice of orbitals often changes a share by 10 to 60% of itself, and typically moves a centre by 0.1 eV, or by 0.3 for an early metal's d and 0.7 for a metal's p."}, "notes": ["Our DFT code projects the states on free atoms' orbitals, made orthogonal by Löwdin's method, and our own script averages over energy, so counts and shares are approximate.", "A shell's centre is the mean energy of the middle 80% of its filled states, over all its element's atoms, and its marks are the means around their 10% and 90% points. Its count includes its share of the bonds, so a formally empty shell has one too.", "Energies are from the valence-band top, and states are counted down to −12 eV, or −17 for Al 3p and I 5p. A shell may have gaps between its marks, so its centre is a mean and needn't be a level. Weight in a distant band can pull a mark far out, and the centre too.", "The shares of the highest filled and the lowest empty state are means over any states that are degenerate with them. Those within 0.3 eV can differ, since a flatter band nearby can outweigh that state.", "These states are calculated without spin–orbit coupling, which would split I 5p.", "The remaining notes are on the crystal's structure and ground state.", "r²SCAN+rVV10 puts Cu's and Ag's filled d levels too high, so such a compound's gap is typically 1 to 2 eV too narrow, and can close.", "With spin–orbit coupling a gap in r²SCAN+rVV10 is usually too narrow, so it needn't be nearer the real one than the gap without."], "caution": "Some of these results are doubtful; see the notes after them.", "values": {"filled_shells": {"Ag 4d": {"electrons_per_atom": 9.9, "centre_eV": -2.48, "lower_mark_eV": -3.3, "upper_mark_eV": -0.7}, "Al 3p": {"electrons_per_atom": 1.8, "centre_eV": null, "lower_mark_eV": null, "upper_mark_eV": -1.6}, "I 5p": {"electrons_per_atom": 5.3, "centre_eV": -1.72, "lower_mark_eV": -3.7, "upper_mark_eV": -0.3}}, "shares_within_0.3_eV_of_the_valence_band_top_percent": {"I 5p": 82, "Ag 4d": 16, "Al 3p": 1, "the rest": 1}, "shares_within_0.3_eV_of_the_conduction_band_bottom_percent": {"I 5p": 29, "Al 3p": 1, "the rest": 70}, "shares_of_the_highest_filled_state_percent": {"I 5p": 86, "Ag 4d": 14, "the rest": 1}, "shares_of_the_lowest_empty_state_percent": {"I 5p": 23, "the rest": 77}}, "structure": {"cell": {"a": 6.29, "c": 11.651}, "sites": [["Ag", "2a", 0, 0, 0], ["Al", "2c", 0, 0.5, 0.25], ["I", "8g", 0.2199, 0.2424, 0.3711]], "relaxed_in": "r²SCAN+rVV10", "starting_structure": "a calculated one, made by putting other elements into a structure from the Materials Project or the Crystallography Open Database and relaxing it with the learned potential PET-OMat"}, "ground_state": {"method": "r²SCAN+rVV10", "program": "our DFT code", "energy_above_hull_meV_per_atom": 0, "magnetic_order": "none"}, "notes_on_the_results": {"notes": ["Part of Al 3p lies far down, among the s bands, which pull its lower mark down to −12.0 eV, and can pull its centre too, which comes out at −5.39 eV, so neither is given as a value.", "The rest of the states lies in shells that aren't named, such as most elements' outer s, or in no orbital, as between the atoms. At the conduction-band bottom it is so large that the named shells are a poor description. Most metals' empty p shells aren't projected on, so their neighbours' counts and shares take in part of that weight."]}, "run_times": {"this_property": ["Our DFT code, r²SCAN+rVV10 single point with density of states (6 atoms, 5×5×5 k-mesh, 10×10×10 k-mesh for the density of states): 35 s on 16 vCPUs (Intel Xeon)."]}}